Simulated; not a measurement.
{"formula": "La6MnSb15", "space_group": "Imm2", "property": "magnetic ground state among collinear orders", "method": {"name": "r²SCAN+rVV10", "program": "dft", "known_error": "On metals of V to Ni other than oxides and halides in our tests, it told rightly whether a magnet has a net moment or is an antiferromagnet in 82 of 96, made strong magnets' net moments 14% too large on average, and gave moments to 13 of 22 that have no magnetic order. Its competing phases and elements may have used any of our builds. Put on one zero, their energies agreed within 0.13 meV per atom in nine of ten, but about one magnetic run in fifty ended in another state."}, "notes": ["The moments are spins alone, and a site's is that within a sphere whose radius is about 0.4 of its atom's shortest bond.", "A label such as Sb2 counts that element's sites, in the structure's order.", "The values with spin–orbit coupling rest on a further run, with no atom moved and the spins started along c. All the others leave it out.", "The polarisation is averaged over about 0.1 eV.", "Moments that are too large can reverse the polarisation's sign, as they do in iron.", "In our tests, without rVV10, r²SCAN made most magnetic metals' net moments too large, a few by over half. A weak moment can be several times too large, and even a large one may not be real."], "caution": "Some of these results are doubtful; see the notes after them.", "values": {"magnetic_order": "ferromagnetic", "kind_of_order_is_decided_in_this_method": false, "net_moment_μB_per_formula_unit": 3.83, "magnetisation_T": 0.068, "site_moments_μB": {"Mn": 3.81, "Sb2": 0.05, "Sb3": -0.07, "Sb4": -0.06, "Sb7": -0.03}, "spin_polarisation_at_fermi_level_percent": 2, "with_spin_orbit": {"sizes_of_spin_moments_μB": {"Mn": 3.82}, "net_spin_moment_μB_per_formula_unit": 3.97}, "without_it_on_the_same_k_points": {"sizes_of_spin_moments_μB": {"Mn": 3.82}, "net_spin_moment_μB_per_formula_unit": 3.95}, "list_of_orders": [{"order": "spins opposed in none of the Mn–Mn pairs at 4.29 Å and all at 12.79 Å", "energy_meV_per_magnetic_atom": -4.3}, {"order": "parallel spins", "energy_meV_per_magnetic_atom": 0}, {"order": "spins opposed in none of the Mn–Mn pairs at 4.29 Å and half at 12.79 Å", "energy_meV_per_magnetic_atom": 1.5}, {"order": "spins opposed in half of the Mn–Mn pairs at 4.29 Å and 3/4 at 12.79 Å", "energy_meV_per_magnetic_atom": 17.8}, {"order": "spins opposed in all of the Mn–Mn pairs at 4.29 Å and half at 12.79 Å", "energy_meV_per_magnetic_atom": 44}]}, "structure": {"cell": {"a": 4.29, "b": 19.888, "c": 15.493}, "sites": [["La", "4d", 0, 0.1337, 0], ["La", "4d", 0, 0.1342, 0.2763], ["La", "4d", 0, 0.3223, 0.1353], ["Mn", "2a", 0, 0, 0.8574], ["Sb", "2a", 0, 0, 0.1439], ["Sb", "2b", 0, 0.5, 0.0464], ["Sb", "2b", 0, 0.5, 0.2359], ["Sb", "2b", 0, 0.5, 0.4723], ["Sb", "2b", 0, 0.5, 0.7776], ["Sb", "4d", 0, 0.1032, 0.4908], ["Sb", "4d", 0, 0.1188, 0.7791], ["Sb", "4d", 0, 0.2946, 0.3547], ["Sb", "4d", 0, 0.3017, 0.6374], ["Sb", "4d", 0, 0.3009, 0.9248]], "relaxed_in": "r²SCAN+rVV10", "starting_structure": "a calculated one from the Alexandria database"}, "ground_state": {"method": "r²SCAN+rVV10", "program": "dft", "energy_above_hull_meV_per_atom": 2}, "notes_on_the_results": {"notes": ["By their coarse meshes of k-points, the list's energies can be several meV off.", "The magnetic order is undecided, since the lowest states are too close to rank with confidence. One of them has opposed spins and no net moment, and the values are for another.", "This is the lowest state found from five collinear starts. The list's distances and energies, per Mn, are from rougher runs with fewer k-points, on the structure relaxed from parallel spins. With the full k-points, and relaxed only where that promised a gain, the best other state lies 1.4 meV per Mn higher."]}}